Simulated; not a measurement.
{"formula": "La2NiPtP2", "space_group": "P-6m2", "property": "relaxed structure and formation energy", "method": {"name": "r²SCAN", "program": "dft", "known_error": "On compounds other than oxides and halides in our tests, it missed measured formation enthalpies by 0.06 eV per atom and volumes by 1.6% on average. Its competing phases and elements may have used one too. Put on one zero, their energies agreed within 0.13 meV per atom in nine of ten, but about one magnetic run in fifty ended in another state."}, "notes": ["A learned potential took the relaxation's first steps, and DFT finished it. No distortion of lower symmetry was looked for, except any that an order of spins or orbitals brings, so the crystal may be unstable against one.", "The values with spin–orbit coupling rest on a further run, with no atom moved. All the others leave it out.", "The hull is built from a list of measured and predicted phases of these elements, in the same method. Most of those were relaxed by a learned potential and then loosely by DFT, which in a few left the potential's cell as it was.", "In our tests the cohesive energies of 22 transition metals missed by 0.4 eV per atom on average, and a compound carries its elements' errors in proportion.", "The states at the Fermi level are averaged over about 0.1 eV.", "A label such as P1 counts that element's sites, in the structure's order.", "Our list of phases has no other structure of this formula, so none was compared."], "structure": {"cell": {"a": 4.122, "c": 8.273}, "sites": [["La", "2g", 0, 0, 0.2424], ["Ni", "1c", "1/3", "2/3", 0], ["Pt", "1f", "2/3", "1/3", 0.5], ["P", "1d", "1/3", "2/3", 0.5], ["P", "1e", "2/3", "1/3", 0]], "relaxed_in": "r²SCAN", "before_relaxation": {"source": "a calculated one from the Open Quantum Materials Database", "space_group": "P-6m2", "cell": {"a": 4.147, "c": 8.195}, "sites": [["La", "2g", 0, 0, 0.2433], ["Ni", "1c", "1/3", "2/3", 0], ["Pt", "1f", "2/3", "1/3", 0.5], ["P", "1d", "1/3", "2/3", 0.5], ["P", "1e", "2/3", "1/3", 0]]}}, "values": {"formation_energy_eV_per_atom": -1.398, "energy_above_hull_meV_per_atom": 17, "cohesive_energy_eV_per_atom": 5.56, "band_gap_eV": 0.0, "states_at_fermi_level_per_eV_per_atom": 0.33, "unenhanced_sommerfeld_coefficient_mJ_per_K2_per_mol_of_atoms": 0.78, "density_g_per_cm3": 8.1, "volume_Å3_per_atom": 20.29, "magnetic_order": "none", "formation_energy_with_spin_orbit_eV_per_atom": -1.392, "band_gap_with_spin_orbit_eV": 0.0, "states_at_fermi_level_with_spin_orbit_per_eV_per_atom": 0.34, "dimensions_of_bonding": 3, "is_polar": false, "nearest_neighbours_Å": {"Ni–P": 2.38, "Pt–P": 2.38, "La–Ni": 3.11}, "neighbours": {"La": "3 Ni at 3.11 Å, 6 P (3 at 3.11 and 3 at 3.19 Å) and 3 Pt at 3.19 Å [LaP₆ octahedron, angles 80 to 98°]", "Ni": "3 P at 2.38 Å and 6 La at 3.11 Å [NiP₃ trigonal plane]", "Pt": "3 P at 2.38 Å and 6 La at 3.19 Å [PtP₃ trigonal plane]", "P1": "3 Pt at 2.38 Å and 6 La at 3.19 Å [PPt₃La₆ tricapped trigonal prism]", "P2": "3 Ni at 2.38 Å and 6 La at 3.11 Å"}, "lowest_mixture_of_other_formulas": [{"formula": "LaNiP", "space_group": "P6_3/mmc", "share_of_atoms": 0.5, "formation_energy_eV_per_atom": -1.277}, {"formula": "LaPtP", "space_group": "P6_3/mmc", "share_of_atoms": 0.5, "formation_energy_eV_per_atom": -1.553, "structure_is_from": "the Materials Project"}], "energy_above_that_mixture_meV_per_atom": 17}, "notes_on_the_results": {"notes": ["Through its 6 P, La shares faces with 2 La, edges with 6 La, 3 Ni and 3 Pt, and corners with 12 La (La–P–La 135 to 136°), 3 Ni and 3 Pt. Through its 3 P, Ni shares edges with 6 La, and corners with 6 La and 6 Ni (Ni–P–Ni 120°). Through its 3 P, Pt shares edges with 6 La, and corners with 6 La and 6 Pt (Pt–P–Pt 120°).", "The formation energy is relative to double hcp La, ferromagnetic fcc Ni, fcc Pt and black P (measured enthalpies usually start from red P or else from white P, which lies higher).", "No lower state came from starting with parallel spins."]}, "run_times": {"relaxation_and_ground_state": ["The learned potential PET-OMat, first guess at the structure, which DFT may not use (6 atoms): 9 s on 4 vCPUs (Intel Xeon).", "r²SCAN single point, 5 runs (6 atoms): from 10 s (405 k-points, light settings) to 19 s (864 k-points) on 4 vCPUs (AMD EPYC), summing to 74 s.", "r²SCAN relaxation (6 atoms, 405 k-points, 5 steps): 19 s on 4 vCPUs (AMD EPYC).", "r²SCAN relaxation (6 atoms, 864 k-points, 6 steps): 15 s on 16 vCPUs (AMD EPYC).", "r²SCAN single point with band energies (6 atoms, 500 k-points, bands at 158 k-points): 32 s on 4 vCPUs (AMD EPYC).", "r²SCAN single point with density of states (6 atoms, 196 k-points, 1,568-point k-mesh for the density of states): 17 s on 4 vCPUs (AMD EPYC).", "r²SCAN+SOC single point with density of states (6 atoms, 196 k-points, 1,568-point k-mesh for the density of states): 22 s on 16 vCPUs (AMD EPYC).", "Together these used 20 vCPU-minutes."]}}